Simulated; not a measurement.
{"formula": "LaCo6Si6", "space_group": "P6/mmm", "property": "electric field gradients and quadrupole couplings", "method": {"name": "r²SCAN", "program": "dft", "known_error": "In our tests on 74 crystals, 83 quadrupole couplings of various elements lay typically 10% from the measured ones, and within 25% four times in five, though small ones can be far off."}, "notes": ["The gradients are for atoms at rest. Vzz is the tensor's principal value of largest size. A coupling is the size of eQVzz/h, for the isotope's tabulated quadrupole moment Q (Stone, IAEA, INDC(NDS)-0833, 2021). A site's number counts its element's sites in the structure's order.", "The remaining notes are on the crystal's structure and ground state.", "r²SCAN puts the magnetic metals Cr, Fe and Co too low in energy beside many of their compounds, so one that has been made can seem unstable, most of all where that element is among its competing phases."], "caution": "Some of these results are doubtful; see the notes after them.", "values": {"sites": {"La": {"Vzz_1e21_V_per_m2": -6.23, "asymmetry": 0.0, "isotope": "139La", "quadrupole_coupling_size_MHz": 31.0, "highest_NQR_line_MHz": 6.65}, "Co": {"Vzz_1e21_V_per_m2": -1.47, "asymmetry": 0.32, "Vzz_axis": "at right angles to c", "isotope": "59Co", "quadrupole_coupling_size_MHz": 14.9, "highest_NQR_line_MHz": 3.17}, "Si1": {"Vzz_1e21_V_per_m2": -3.97, "asymmetry": 0.0}, "Si2": {"Vzz_1e21_V_per_m2": -6.46, "asymmetry": 0.0}, "Si3": {"Vzz_1e21_V_per_m2": -5.99, "asymmetry": 0.0}}}, "structure": {"cell": {"a": 4.97, "c": 7.651}, "sites": [["La", "1a", 0, 0, 0], ["Co", "6i", 0.5, 0, 0.2567], ["Si", "2c", "1/3", "2/3", 0], ["Si", "2d", "1/3", "2/3", 0.5], ["Si", "2e", 0, 0, 0.3524]], "relaxed_in": "r²SCAN", "starting_structure": "a guess, made by putting other elements into a known structure and scaling its cell"}, "ground_state": {"method": "r²SCAN", "program": "dft", "energy_above_hull_meV_per_atom": 259, "magnetic_order": "none"}, "notes_on_the_results": {"notes": ["By Löwdin's projections, Co's d orbitals hold 7.98 electrons, and dxy + dx²−y² − (dxz + dyz)/2 − dz² is +0.07, with z along the axis of Vzz. These counts move charge from anions to cations, so they compare only between sites with like neighbours, and to about 0.03 electron. A positive imbalance makes Vzz more positive, but uneven p orbitals, which aren't counted, often outweigh it.", "At La, Si1, Si2 and Si3, a coarser mesh of k-points may change the gradient by up to a quarter, or by 0.04 × 10²¹ V/m² where it is small."]}, "run_times": {"this_property": ["r²SCAN single point with electric field gradients (13 atoms, 1,521 k-points): 8 s on 16 vCPUs (Intel Xeon).", "r²SCAN single point with electric field gradients (13 atoms, 700 k-points): 11 s on 4 vCPUs (AMD EPYC).", "r²SCAN single point (13 atoms, 700 k-points): 14 s on 4 vCPUs (AMD EPYC).", "Together these used 3.8 vCPU-minutes."]}}